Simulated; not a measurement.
{"formula": "BaReH9", "space_group": "P6_3/mmc", "property": "large polarons", "method": {"name": "r²SCAN, by Fröhlich's model and Feynman's solution of it, from the band masses, the Born charges and the vibrations at Γ", "program": "dft", "known_error": "In our tests on six simple semiconductors and halides, the electrons' coupling lay within 20% of the value that follows from measurements in five (listed by Devreese, arXiv:cond-mat/0004497) and was half of it in CuCl (whose measured phonon we took from memory), and holes, edges of d or f bands and compounds of Pb, Bi or Po weren't tested."}, "notes": ["Spin–orbit coupling is left out. Where an edge is made of the levels of Re, other than s levels, it can change that carrier's mass severalfold, and the other values change with the mass.", "Masses are in electron masses, at the polar phonons' energy from each band edge, and α is the Fröhlich coupling. The model leaves out short-range forces, which can trap a carrier whatever its α.", "The remaining notes are on the crystal's structure and ground state.", "The gap in r²SCAN is typically 20 to 30% too narrow, by our tests.", "With spin–orbit coupling a gap in r²SCAN is usually too narrow, so it needn't be nearer the real one than the gap without."], "values": {"electron_frohlich_coupling": 5.75, "electron_polaron_binding_meV": null, "electron_polaron_mass_m_e": null, "hole_frohlich_coupling": 4.68, "hole_polaron_binding_meV": 125, "hole_polaron_mass_m_e": 4.4, "mean_longitudinal_polar_phonon_meV": 25}, "structure": {"cell": {"a": 5.202, "c": 9.664}, "sites": [["Ba", "2a", 0, 0, 0], ["Re", "2c", "1/3", "2/3", 0.25], ["H", "6h", 0.1493, 0.2986, 0.25], ["H", "12k", 0.4672, 0.9344, 0.1262]], "relaxed_in": "r²SCAN", "starting_structure": "a calculated one from the Materials Project"}, "ground_state": {"method": "r²SCAN", "program": "dft", "energy_above_hull_meV_per_atom": 0, "magnetic_order": "none"}, "notes_on_the_results": {"notes": ["ε∞ is 3.57 and ε₀ is 10.5, and 1/ε∞ − 1/ε₀, as a mean over directions, is 0.185. The longitudinal polar modes that screen most lie between 16 and 100 meV. One mean stands for them only roughly.", "Electrons, at Γ: the conductivity mass is 1.4, and α uses ⟨√m⟩² = 1.5. Summed over the polar modes, α is 5.75, and with a mean phonon of 25 meV the length √(ħ/2mω) is 10.2 Å. The polaron is bound by 158 meV, and its mass is 10. The polaron's binding and mass count as no value, since so strongly coupled a carrier may well trap itself and hop, which a large polaron's model doesn't describe.", "Holes, at Γ: the conductivity mass is 1.1, and α uses ⟨√m⟩² = 0.99, over 2 bands. Summed over the polar modes, α is 4.68, and with a mean phonon of 25 meV the length √(ħ/2mω) is 12.5 Å. The polaron is bound by 125 meV, and its mass is 4.4. The bands' mixing, which is left out, would make the polaron heavier. By direction and band, the masses run from about 0.44 to 2.3 or more, so one mass stands for them only roughly."]}, "run_times": {"this_property": ["r²SCAN DFPT Γ-point phonons, permittivity and Born charges with their ground state (22 atoms, 75 k-points, further k-points of its own for the field's response): 23 s on 16 vCPUs (Intel Xeon).", "r²SCAN single point with band energies (22 atoms, 75 k-points, bands at 42 k-points): 6 s on 16 vCPUs (AMD EPYC).", "Together these used 7.7 vCPU-minutes."]}}